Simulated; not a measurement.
{"material": "amorphous Zr₀.₈Ta₀.₂O₂.₁ on Si₃Ge", "family": "amorphous insulators on silicon, germanium and other cubic channels", "design": {"channel": "Si3Ge", "host": "Zr", "guest": "Ta", "share": 0.2, "nitrogen": 0}, "what": "one periodic stack of amorphous Zr₀.₈Ta₀.₂O₂.₁ and Si₃Ge(001), with two interfaces", "formula": "Ta8Zr32Ge24O100Si64", "method": "A stack is periodic, with two abrupt interfaces on Si₃Ge(001), and has no native oxide, interlayer, hydrogen or fixed charge. The insulator has just enough extra anions to take the electrons of the faces' cut bonds. The channel is an unstrained, ordered cell of eight atoms, and not a random alloy. The insulator was melted and quenched between the faces by the learned potential PET-MAD, with every mass set to 25 u, under restraints that keep the channel whole, its back bonds free of anions, the anions apart and the film unpolarised. Then r²SCAN relaxed it for up to about eight steps at one k-point, with the channel's inner planes held, and lined up the two sides by the potentials at their atoms. The insulator's edges are medians over 6 cells of the glass alone, which PET-MAD quenched and r²SCAN relaxed. They are from PBE0 with 1/ε∞ of exact exchange, in one snapshot of PET-MAD's zero-point and 300 K vibrations. The channel's edges are HSE06's at r²SCAN's lattice, with the valence edge raised as spin–orbit coupling raises r²SCAN's. The code is our DFT code, but for the channel's lattice and spin–orbit shift and the glass's ε∞, which are VASP's.", "check_against_measurements": {"summary": "This method failed its check, against internal photoemission from one group on 12 channels and photoemission from seven groups on silicon. Between channels, a change in the insulator's conduction edge over the channel's valence edge was 0.68 eV off (root mean square), where 0.5 was allowed and predicting no change gives 0.70. A change of insulator was 0.69 eV off for electrons, against 0.64, and 0.87 for holes, against 0.92. Without silica, both were about twice as far off as predicting no change. Against internal photoemission, the conduction edges of insulators other than silica lay 0.5 eV too low on silicon, on average, and 0.5 eV too high on germanium. Barriers for holes were 0.7 eV too high on average, and Al₂O₃'s and HfO₂'s on silicon 0.9 to 2.3 eV too high. Nine of the alloy channels weren't compared, SiGe among them. The channel's gap, which the barrier for electrons subtracts, is unchecked, as are the density, the permittivity and the bonds.", "properties": {}}, "caveats": ["The potential feels no long-range field, and it sets where the ions near the interface end up, and so the interface's dipole. Melting eight pairs again in r²SCAN moved their mean barriers by up to 0.7 eV, and the standard errors leave that out.", "A stack has a gap if r²SCAN gives it over 0.3 eV at its one k-point. The others are averaged in, and the mean is unsound if they are the majority.", "By our own rule, a cell is partly crystallised if its cations' strongest Bragg peak is over half a perfect crystal's. Glassy ones have 0.15 to 0.4 of it, and some lie between.", "The hybrid's gaps of these glasses can miss those of real films by about 2 eV either way. Silica's is 9.9 eV against a measured 8.9 (Afanas'ev and Stesmans, 2000)."], "against_photoemission": "This very pair wasn't compared. In the check's ZrO₂ on Si, the insulator's conduction edge over the channel's valence edge is 0.57 eV below the median of 3 series of measurements (whose values span 1.0 eV), and the barrier for holes is 0.30 eV above the median of 3 series of measurements (whose values span 0.6 eV). This design may miss by another amount.", "this_stack": {"electron_barrier_ev": null, "hole_barrier_ev": null, "r2scan_gap_at_one_k_point_ev": 0.7}, "mean_of_all_stacks": {"electron_barrier_ev": null, "hole_barrier_ev": null, "percent_with_a_gap": 100.0}, "partly_crystallised": false, "strongest_bragg_peak_of_the_cations": 0.226, "mean_atom_of_the_channel_faces": {"bonds_to_insulator_anions": 2.0, "bonds_to_insulator_cations": 0.0, "bonds_along_the_face": 0.0, "share_with_under_four_bonds": 0.062}, "largest_force_left_ev_angstrom": 0.044, "quench_ps": 13.8, "structure_from_learned_potential": {"lattice_angstrom": [[10.99, 0.0, 0.0], [0.0, 10.99, 0.0], [0.0, 0.0, 32.135]], "sites_fractional": [["Si", 0.0301, 0.026, 0.4258], ["Si", 0.24, 0.225, 0.429], ["Si", 0.0487, 0.5446, 0.4336], ["Si", 0.2539, 0.7467, 0.4191], ["Si", 0.4634, 0.94, 0.4382], ["Si", 0.7696, 0.2667, 0.4257], ["Si", 0.5216, 0.5158, 0.4285], ["Si", 0.7326, 0.7123, 0.4231], ["Ge", 0.1299, 0.3776, 0.3904], ["Si", 0.3826, 0.1096, 0.3909], ["Ge", 0.1229, 0.8765, 0.3823], ["Si", 0.3843, 0.6195, 0.3828], ["Ge", 0.6223, 0.3702, 0.386], ["Si", 0.8813, 0.1279, 0.386], ["Ge", 0.6162, 0.8651, 0.3887], ["Si", 0.8905, 0.6206, 0.3861], ["Si", 0.0024, 0.2571, 0.3434], ["Ge", 0.2556, 0.0035, 0.3417], ["Si", 0.9976, 0.75, 0.3411], ["Ge", 0.2511, 0.4971, 0.3422], ["Si", 0.4968, 0.2401, 0.3443], ["Ge", 0.7468, 0.9986, 0.3448], ["Si", 0.5002, 0.7489, 0.3407], ["Ge", 0.7568, 0.4988, 0.3426], ["Si", 0.1236, 0.1264, 0.2993], ["Si", 0.3764, 0.3736, 0.2993], ["Si", 0.1236, 0.6264, 0.2993], ["Si", 0.3764, 0.8736, 0.2993], ["Si", 0.6236, 0.1264, 0.2993], ["Si", 0.8764, 0.3736, 0.2993], ["Si", 0.6236, 0.6264, 0.2993], ["Si", 0.8764, 0.8736, 0.2993], ["Si", 0.9986, 0.0014, 0.2574], ["Si", 0.2514, 0.2486, 0.2574], ["Si", 0.9986, 0.5014, 0.2574], ["Si", 0.2514, 0.7486, 0.2574], ["Si", 0.4986, 0.0014, 0.2574], ["Si", 0.7514, 0.2486, 0.2574], ["Si", 0.4986, 0.5014, 0.2574], ["Si", 0.7514, 0.7486, 0.2574], ["Ge", 0.1236, 0.3736, 0.2147], ["Si", 0.3764, 0.1264, 0.2147], ["Ge", 0.1236, 0.8736, 0.2147], ["Si", 0.3764, 0.6264, 0.2147], ["Ge", 0.6236, 0.3736, 0.2147], ["Si", 0.8764, 0.1264, 0.2147], ["Ge", 0.6236, 0.8736, 0.2147], ["Si", 0.8764, 0.6264, 0.2147], ["Si", 0.9986, 0.2486, 0.171], ["Ge", 0.2514, 0.0014, 0.171], ["Si", 0.9986, 0.7486, 0.171], ["Ge", 0.2514, 0.5014, 0.171], ["Si", 0.4986, 0.2486, 0.171], ["Ge", 0.7514, 0.0014, 0.171], ["Si", 0.4986, 0.7486, 0.171], ["Ge", 0.7514, 0.5014, 0.171], ["Si", 0.1236, 0.1264, 0.1283], ["Si", 0.3764, 0.3736, 0.1283], ["Si", 0.1236, 0.6264, 0.1283], ["Si", 0.3764, 0.8736, 0.1283], ["Si", 0.6236, 0.1264, 0.1283], ["Si", 0.8764, 0.3736, 0.1283], ["Si", 0.6236, 0.6264, 0.1283], ["Si", 0.8764, 0.8736, 0.1283], ["Si", 0.9943, 0.0083, 0.0851], ["Si", 0.2569, 0.2431, 0.0852], ["Si", 0.0007, 0.5006, 0.0863], ["Si", 0.2466, 0.7546, 0.0833], ["Si", 0.4921, 0.0064, 0.084], ["Si", 0.7471, 0.2549, 0.0842], ["Si", 0.4943, 0.5068, 0.0851], ["Si", 0.7504, 0.7484, 0.0894], ["Ge", 0.1032, 0.3459, 0.047], ["Si", 0.3788, 0.1309, 0.0337], ["Ge", 0.1159, 0.8855, 0.0396], ["Si", 0.3683, 0.6272, 0.0402], ["Ge", 0.6164, 0.3798, 0.0405], ["Si", 0.8734, 0.1354, 0.0407], ["Ge", 0.6156, 0.8637, 0.0491], ["Si", 0.8791, 0.6375, 0.0461], ["Si", 0.9778, 0.2328, 0.9844], ["Ge", 0.2101, 0.0308, 0.9873], ["Si", 0.9677, 0.781, 0.9995], ["Ge", 0.2499, 0.4623, 0.006], ["Si", 0.4831, 0.2844, 0.9909], ["Ge", 0.7526, 0.978, 0.0063], ["Si", 0.5112, 0.7408, 0.9998], ["Ge", 0.7309, 0.541, 0.0018], ["O", 0.226, 0.9525, 0.8455], ["Ta", 0.2497, 0.5919, 0.7094], ["O", 0.0301, 0.2779, 0.8669], ["O", 0.8207, 0.8153, 0.6982], ["Zr", 0.3638, 0.0597, 0.5797], ["Zr", 0.9899, 0.6528, 0.8205], ["Zr", 0.8192, 0.4599, 0.6721], ["O", 0.1921, 0.6472, 0.5853], ["O", 0.6994, 0.0791, 0.6359], ["Zr", 0.8384, 0.1533, 0.6647], ["O", 0.9646, 0.3788, 0.9758], ["Zr", 0.6413, 0.2249, 0.894], ["O", 0.3094, 0.4742, 0.6607], ["O", 0.0535, 0.4614, 0.8082], ["O", 0.6347, 0.6093, 0.4379], ["O", 0.4942, 0.4547, 0.5502], ["Ta", 0.5121, 0.7896, 0.7338], ["O", 0.5477, 0.0624, 0.568], ["O", 0.3734, 0.0329, 0.7907], ["Zr", 0.5182, 0.2392, 0.7823], ["O", 0.7123, 0.4053, 0.884], ["Zr", 0.3706, 0.0807, 0.8562], ["O", 0.0197, 0.7102, 0.9591], ["O", 0.1752, 0.0807, 0.5656], ["O", 0.669, 0.503, 0.7112], ["Zr", 0.0973, 0.5875, 0.5314], ["Zr", 0.5843, 0.8932, 0.5412], ["Zr", 0.5136, 0.5336, 0.6662], ["O", 0.9653, 0.7567, 0.8684], ["O", 0.8651, 0.8768, 0.9838], ["O", 0.4602, 0.6342, 0.6121], ["O", 0.4769, 0.9093, 0.8613], ["Zr", 0.8211, 0.0256, 0.8492], ["O", 0.4332, 0.7714, 0.7903], ["Zr", 0.2639, 0.8588, 0.7895], ["O", 0.8019, 0.764, 0.4651], ["O", 0.3724, 0.2318, 0.5476], ["O", 0.6108, 0.6047, 0.8411], ["O", 0.3001, 0.281, 0.4694], ["Zr", 0.2538, 0.1376, 0.7549], ["O", 0.5688, 0.4049, 0.7908], ["O", 0.8535, 0.3241, 0.7887], ["O", 0.4822, 0.5414, 0.9171], ["O", 0.89, 0.2805, 0.713], ["Zr", 0.5851, 0.7823, 0.8324], ["O", 0.0136, 0.4877, 0.5702], ["O", 0.984, 0.3983, 0.6483], ["O", 0.6497, 0.9951, 0.9646], ["Zr", 0.7286, 0.7377, 0.647], ["Ta", 0.2263, 0.9217, 0.6858], ["O", 0.2468, 0.7198, 0.9039], ["O", 0.9723, 0.9694, 0.4687], ["O", 0.4239, 0.1523, 0.6295], ["O", 0.2803, 0.942, 0.6288], ["O", 0.975, 0.2536, 0.553], ["Zr", 0.3047, 0.5551, 0.9106], ["Ta", 0.7854, 0.1818, 0.7595], ["O", 0.1321, 0.1246, 0.4399], ["Zr", 0.6055, 0.5963, 0.5644], ["O", 0.7606, 0.5251, 0.5416], ["Zr", 0.9791, 0.7118, 0.7059], ["O", 0.7933, 0.5474, 0.949], ["O", 0.3924, 0.246, 0.7273], ["O", 0.3301, 0.2463, 0.8059], ["O", 0.1569, 0.6526, 0.4447], ["Ta", 0.5505, 0.931, 0.9204], ["O", 0.881, 0.6351, 0.654], ["O", 0.8308, 0.5453, 0.8162], ["O", 0.5736, 0.7334, 0.6805], ["O", 0.1941, 0.3002, 0.6187], ["O", 0.2439, 0.4751, 0.5241], ["O", 0.9856, 0.109, 0.6308], ["O", 0.4372, 0.0573, 0.9175], ["O", 0.1113, 0.2377, 0.7758], ["O", 0.4235, 0.6039, 0.721], ["O", 0.511, 0.3537, 0.6495], ["O", 0.676, 0.5564, 0.631], ["O", 0.0697, 0.8622, 0.681], ["O", 0.7751, 0.933, 0.5318], ["O", 0.9184, 0.1728, 0.9423], ["O", 0.9735, 0.5143, 0.8845], ["O", 0.1562, 0.7434, 0.8241], ["Zr", 0.6077, 0.2114, 0.6096], ["O", 0.5286, 0.9604, 0.482], ["O", 0.562, 0.7194, 0.5235], ["Zr", 0.3464, 0.2755, 0.6669], ["O", 0.6747, 0.0344, 0.8886], ["O", 0.1812, 0.446, 0.7309], ["O", 0.5675, 0.2609, 0.9507], ["O", 0.1717, 0.9674, 0.749], ["O", 0.1065, 0.6045, 0.672], ["O", 0.2339, 0.1889, 0.8795], ["O", 0.6491, 0.7079, 0.7672], ["Ta", 0.378, 0.3752, 0.5163], ["O", 0.4652, 0.8237, 0.9609], ["Zr", 0.1846, 0.3264, 0.8343], ["O", 0.6128, 0.9209, 0.7409], ["O", 0.2382, 0.1065, 0.6888], ["Zr", 0.1207, 0.4841, 0.6249], ["O", 0.8812, 0.0406, 0.7895], ["O", 0.7026, 0.2746, 0.5598], ["O", 0.2648, 0.4666, 0.8609], ["Zr", 0.3248, 0.7547, 0.6069], ["O", 0.6474, 0.2379, 0.7326], ["O", 0.6326, 0.7728, 0.8976], ["Ta", 0.0796, 0.191, 0.5922], ["O", 0.6139, 0.6451, 0.9817], ["O", 0.7537, 0.3055, 0.6427], ["O", 0.1703, 0.9792, 0.9343], ["O", 0.0023, 0.5124, 0.4799], ["O", 0.5122, 0.2124, 0.8523], ["O", 0.1204, 0.1749, 0.9745], ["O", 0.004, 0.7564, 0.5281], ["Zr", 0.8772, 0.3804, 0.8507], ["Zr", 0.9844, 0.5339, 0.9437], ["Zr", 0.7952, 0.8931, 0.757], ["Zr", 0.688, 0.5306, 0.7769], ["O", 0.1802, 0.507, 0.9558], ["O", 0.987, 0.9989, 0.8766], ["O", 0.7391, 0.8754, 0.8201], ["O", 0.3994, 0.8771, 0.5636], ["O", 0.3698, 0.376, 0.9791], ["O", 0.6674, 0.1295, 0.7997], ["O", 0.8154, 0.0526, 0.7174], ["O", 0.1736, 0.7083, 0.7431], ["O", 0.9298, 0.7576, 0.7692], ["O", 0.3471, 0.8428, 0.4434], ["Zr", 0.6461, 0.5816, 0.9033], ["O", 0.3678, 0.8806, 0.7223], ["O", 0.4673, 0.4511, 0.4684], ["O", 0.8072, 0.2062, 0.8626], ["O", 0.674, 0.7868, 0.5915], ["O", 0.2871, 0.7437, 0.6678], ["Ta", 0.8917, 0.8553, 0.5021], ["Zr", 0.014, 0.3847, 0.7508], ["Zr", 0.0699, 0.1327, 0.9075], ["O", 0.8017, 0.3057, 0.4716], ["Zr", 0.125, 0.8391, 0.8828], ["Zr", 0.8296, 0.364, 0.5336], ["O", 0.918, 0.5304, 0.7271]]}, "structure_after_r2scan": {"lattice_angstrom": [[10.99, 0.0, 0.0], [0.0, 10.99, 0.0], [0.0, 0.0, 32.135]], "sites_fractional": [["Si", 0.0319, 0.0279, 0.4263], ["Si", 0.242, 0.2236, 0.4299], ["Si", 0.0494, 0.5434, 0.4345], ["Si", 0.2547, 0.7461, 0.4201], ["Si", 0.4639, 0.9384, 0.4376], ["Si", 0.7724, 0.2703, 0.425], ["Si", 0.5221, 0.5149, 0.4282], ["Si", 0.7323, 0.7092, 0.4236], ["Ge", 0.1326, 0.3773, 0.3917], ["Si", 0.3823, 0.1081, 0.3917], ["Ge", 0.1222, 0.8755, 0.3834], ["Si", 0.3846, 0.6201, 0.3834], ["Ge", 0.6203, 0.369, 0.3857], ["Si", 0.8838, 0.1285, 0.386], ["Ge", 0.6173, 0.8628, 0.3893], ["Si", 0.892, 0.621, 0.387], ["Si", 0.0042, 0.2589, 0.3433], ["Ge", 0.2551, 0.0028, 0.3419], ["Si", 0.9975, 0.7499, 0.3412], ["Ge", 0.2516, 0.4978, 0.3423], ["Si", 0.4954, 0.2384, 0.3439], ["Ge", 0.7469, 0.9987, 0.3449], ["Si", 0.5003, 0.7485, 0.3407], ["Ge", 0.7575, 0.4986, 0.3429], ["Si", 0.1236, 0.1264, 0.2993], ["Si", 0.3764, 0.3736, 0.2993], ["Si", 0.1236, 0.6264, 0.2993], ["Si", 0.3764, 0.8736, 0.2993], ["Si", 0.6236, 0.1264, 0.2993], ["Si", 0.8764, 0.3736, 0.2993], ["Si", 0.6236, 0.6264, 0.2993], ["Si", 0.8764, 0.8736, 0.2993], ["Si", 0.9986, 0.0014, 0.2574], ["Si", 0.2514, 0.2486, 0.2574], ["Si", 0.9986, 0.5014, 0.2574], ["Si", 0.2514, 0.7486, 0.2574], ["Si", 0.4986, 0.0014, 0.2574], ["Si", 0.7514, 0.2486, 0.2574], ["Si", 0.4986, 0.5014, 0.2574], ["Si", 0.7514, 0.7486, 0.2574], ["Ge", 0.1236, 0.3736, 0.2147], ["Si", 0.3764, 0.1264, 0.2147], ["Ge", 0.1236, 0.8736, 0.2147], ["Si", 0.3764, 0.6264, 0.2147], ["Ge", 0.6236, 0.3736, 0.2147], ["Si", 0.8764, 0.1264, 0.2147], ["Ge", 0.6236, 0.8736, 0.2147], ["Si", 0.8764, 0.6264, 0.2147], ["Si", 0.9986, 0.2486, 0.171], ["Ge", 0.2514, 0.0014, 0.171], ["Si", 0.9986, 0.7486, 0.171], ["Ge", 0.2514, 0.5014, 0.171], ["Si", 0.4986, 0.2486, 0.171], ["Ge", 0.7514, 0.0014, 0.171], ["Si", 0.4986, 0.7486, 0.171], ["Ge", 0.7514, 0.5014, 0.171], ["Si", 0.1236, 0.1264, 0.1283], ["Si", 0.3764, 0.3736, 0.1283], ["Si", 0.1236, 0.6264, 0.1283], ["Si", 0.3764, 0.8736, 0.1283], ["Si", 0.6236, 0.1264, 0.1283], ["Si", 0.8764, 0.3736, 0.1283], ["Si", 0.6236, 0.6264, 0.1283], ["Si", 0.8764, 0.8736, 0.1283], ["Si", 0.9941, 0.0079, 0.0851], ["Si", 0.2561, 0.2433, 0.0854], ["Si", 0.0008, 0.4999, 0.0867], ["Si", 0.2459, 0.755, 0.0838], ["Si", 0.4917, 0.0058, 0.0845], ["Si", 0.7467, 0.2548, 0.0847], ["Si", 0.4947, 0.5064, 0.0853], ["Si", 0.7499, 0.7485, 0.0896], ["Ge", 0.104, 0.3476, 0.047], ["Si", 0.3776, 0.1293, 0.0339], ["Ge", 0.1151, 0.8832, 0.0396], ["Si", 0.3662, 0.6269, 0.0407], ["Ge", 0.617, 0.3794, 0.0406], ["Si", 0.8705, 0.1343, 0.0411], ["Ge", 0.6133, 0.8625, 0.0496], ["Si", 0.8784, 0.6351, 0.0466], ["Si", 0.9809, 0.2378, 0.9884], ["Ge", 0.2066, 0.0307, 0.9882], ["Si", 0.9641, 0.7799, 0.0007], ["Ge", 0.2489, 0.4634, 0.0069], ["Si", 0.4803, 0.2837, 0.9926], ["Ge", 0.7498, 0.9774, 0.0076], ["Si", 0.5088, 0.7391, 0.001], ["Ge", 0.7292, 0.5413, 0.0028], ["O", 0.2199, 0.9512, 0.846], ["Ta", 0.2489, 0.5935, 0.7111], ["O", 0.0239, 0.2823, 0.8691], ["O", 0.8202, 0.8188, 0.6983], ["Zr", 0.3688, 0.0597, 0.58], ["Zr", 0.983, 0.6535, 0.8214], ["Zr", 0.8177, 0.4637, 0.6731], ["O", 0.1933, 0.6481, 0.5865], ["O", 0.7033, 0.0856, 0.6354], ["Zr", 0.842, 0.159, 0.664], ["O", 0.9595, 0.3828, 0.9772], ["Zr", 0.634, 0.2284, 0.8946], ["O", 0.3092, 0.4739, 0.6634], ["O", 0.045, 0.4614, 0.8096], ["O", 0.6354, 0.6069, 0.4395], ["O", 0.499, 0.4537, 0.551], ["Ta", 0.51, 0.7936, 0.7337], ["O", 0.553, 0.0629, 0.5682], ["O", 0.3688, 0.0365, 0.7919], ["Zr", 0.512, 0.2378, 0.7838], ["O", 0.7039, 0.408, 0.8839], ["Zr", 0.3627, 0.0788, 0.8579], ["O", 0.0136, 0.7107, 0.9595], ["O", 0.1813, 0.0811, 0.5657], ["O", 0.6683, 0.5051, 0.7129], ["Zr", 0.0996, 0.5877, 0.532], ["Zr", 0.5875, 0.8931, 0.5403], ["Zr", 0.5131, 0.5358, 0.6672], ["O", 0.9554, 0.7586, 0.8687], ["O", 0.8624, 0.8768, 0.9854], ["O", 0.4599, 0.6326, 0.6132], ["O", 0.4708, 0.9101, 0.8626], ["Zr", 0.8132, 0.0288, 0.8496], ["O", 0.4279, 0.7762, 0.7905], ["Zr", 0.2576, 0.8595, 0.7896], ["O", 0.8007, 0.7619, 0.4656], ["O", 0.3797, 0.233, 0.549], ["O", 0.6024, 0.6085, 0.8415], ["O", 0.3014, 0.2787, 0.471], ["Zr", 0.2497, 0.1408, 0.7552], ["O", 0.561, 0.4037, 0.793], ["O", 0.8531, 0.3205, 0.7898], ["O", 0.4766, 0.5461, 0.9186], ["O", 0.8826, 0.2863, 0.7136], ["Zr", 0.579, 0.7867, 0.8328], ["O", 0.0154, 0.4892, 0.5715], ["O", 0.9877, 0.403, 0.6515], ["O", 0.6469, 0.9942, 0.9653], ["Zr", 0.7287, 0.7418, 0.6471], ["Ta", 0.2274, 0.9238, 0.6856], ["O", 0.2354, 0.7214, 0.9051], ["O", 0.9724, 0.9703, 0.4689], ["O", 0.4291, 0.1522, 0.63], ["O", 0.2832, 0.9433, 0.6289], ["O", 0.9812, 0.2567, 0.5517], ["Zr", 0.2987, 0.559, 0.9118], ["Ta", 0.781, 0.1838, 0.7594], ["O", 0.1343, 0.124, 0.4421], ["Zr", 0.6069, 0.5966, 0.5649], ["O", 0.7639, 0.5275, 0.5436], ["Zr", 0.978, 0.7147, 0.7061], ["O", 0.7878, 0.5452, 0.9495], ["O", 0.3893, 0.2474, 0.7278], ["O", 0.3237, 0.2514, 0.8058], ["O", 0.1586, 0.6511, 0.4461], ["Ta", 0.5458, 0.9317, 0.9219], ["O", 0.8813, 0.6383, 0.6547], ["O", 0.8221, 0.5452, 0.8151], ["O", 0.5734, 0.7372, 0.6809], ["O", 0.1954, 0.3026, 0.6189], ["O", 0.2465, 0.4735, 0.5265], ["O", 0.9895, 0.1151, 0.6301], ["O", 0.4293, 0.0556, 0.9193], ["O", 0.1063, 0.24, 0.7757], ["O", 0.424, 0.6077, 0.7221], ["O", 0.5122, 0.3563, 0.6498], ["O", 0.6763, 0.5593, 0.6328], ["O", 0.0708, 0.8641, 0.6813], ["O", 0.779, 0.9275, 0.533], ["O", 0.9188, 0.1768, 0.9459], ["O", 0.9621, 0.5186, 0.8846], ["O", 0.1474, 0.7439, 0.8249], ["Zr", 0.6112, 0.2155, 0.6079], ["O", 0.5277, 0.9596, 0.4821], ["O", 0.5627, 0.7183, 0.5238], ["Zr", 0.3495, 0.2751, 0.6669], ["O", 0.6677, 0.0372, 0.8895], ["O", 0.1797, 0.4536, 0.7351], ["O", 0.5629, 0.2603, 0.9518], ["O", 0.1691, 0.9706, 0.7492], ["O", 0.1085, 0.6075, 0.6733], ["O", 0.2264, 0.1882, 0.8795], ["O", 0.6425, 0.7127, 0.7682], ["Ta", 0.3807, 0.3753, 0.5167], ["O", 0.4624, 0.8224, 0.9622], ["Zr", 0.1782, 0.3276, 0.8353], ["O", 0.6112, 0.9248, 0.741], ["O", 0.2386, 0.1083, 0.6887], ["Zr", 0.1224, 0.486, 0.6259], ["O", 0.8754, 0.0421, 0.7896], ["O", 0.712, 0.2761, 0.5589], ["O", 0.2548, 0.4666, 0.8633], ["Zr", 0.3267, 0.756, 0.6075], ["O", 0.6401, 0.2378, 0.7341], ["O", 0.6279, 0.7748, 0.8981], ["Ta", 0.0848, 0.1933, 0.5908], ["O", 0.6115, 0.6441, 0.9826], ["O", 0.7556, 0.3106, 0.6422], ["O", 0.1625, 0.9793, 0.9356], ["O", 0.0044, 0.5096, 0.4813], ["O", 0.5039, 0.2099, 0.8532], ["O", 0.1217, 0.176, 0.9762], ["O", 0.0055, 0.7543, 0.5279], ["Zr", 0.8711, 0.3814, 0.8514], ["Zr", 0.9797, 0.5349, 0.944], ["Zr", 0.7933, 0.8956, 0.757], ["Zr", 0.6748, 0.5339, 0.7789], ["O", 0.1761, 0.5079, 0.957], ["O", 0.9787, 0.0021, 0.878], ["O", 0.7339, 0.878, 0.8203], ["O", 0.4055, 0.8778, 0.565], ["O", 0.3678, 0.3757, 0.9807], ["O", 0.667, 0.1331, 0.8016], ["O", 0.8154, 0.0577, 0.7168], ["O", 0.1774, 0.7146, 0.7443], ["O", 0.927, 0.7604, 0.7691], ["O", 0.3467, 0.8421, 0.4449], ["Zr", 0.6405, 0.5842, 0.9043], ["O", 0.3676, 0.8882, 0.7226], ["O", 0.4668, 0.4529, 0.4689], ["O", 0.8025, 0.2084, 0.8654], ["O", 0.6701, 0.7875, 0.5921], ["O", 0.2894, 0.7465, 0.6683], ["Ta", 0.8938, 0.8534, 0.5017], ["Zr", 0.009, 0.3875, 0.7516], ["Zr", 0.0618, 0.1352, 0.9095], ["O", 0.8066, 0.3136, 0.4704], ["Zr", 0.1149, 0.8411, 0.8833], ["Zr", 0.8371, 0.369, 0.5324], ["O", 0.9207, 0.5348, 0.7271]]}, "definitions": "The barrier for holes is the channel's valence edge less the insulator's, and that for electrons is the insulator's conduction edge less the channel's. By our own rule, the glass's valence edge passes over one filled level for every 20 anions, which in oxides usually puts it 0.2 to 0.7 eV under the highest, and with nitrogen can put it further. Its conduction edge passes over up to as many empty levels that are spread over fewer than ten atoms.", "notes_on_the_results": {"why_null": "On silicon, melts by this potential put the conduction edges of Al₂O₃, AlN and ZrO₂ 0.9 to 1.7 eV below those from internal photoemission. Si₃Ge wasn't compared, but its faces are mostly silicon, so its barriers are left null too where the cations are mostly Al or mostly Zr."}, "run_times": ["r²SCAN and HSE06 on the channel's crystal in our DFT code (8 atoms): 120 s on 16 vCPUs (Intel Xeon).", "melt, quench and vibrations of the glass with PET-MAD, 6 runs (93 atoms): 1,764 to 1,951 s each on 4 vCPUs (AMD EPYC).", "r²SCAN relaxation of the glass in our DFT code, 6 runs (93 atoms): 109 to 373 s each on 16 vCPUs (AMD EPYC, Intel Xeon).", "levels of the glass in our DFT code, once with HSE06 and twice with dielectric-dependent PBE0, 6 runs (93 atoms): 173 to 375 s each on 16 vCPUs (AMD EPYC).", "melt and quench of the insulator on the channel with PET-MAD, 10 runs (228 atoms): 988 to 1,588 s each on 16 vCPUs (AMD EPYC, Intel Xeon).", "r²SCAN relaxation of the stack in our DFT code, 10 runs (228 atoms): 151 to 380 s each on 16 vCPUs (AMD EPYC, Intel Xeon)."]}